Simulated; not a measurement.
{"formula": "C26H26Br2CuN6O2S2", "space_group": "P-1", "property": "refractive index and optical absorption", "method": {"name": "r²SCAN+rVV10 by independent particles, moved to HSE06's gap, without excitons, local fields, phonons or spin–orbit coupling", "program": "dft", "known_error": "We have no test on magnets, and in our tests on 54 other crystals with direct gaps over 1.2 eV, it missed the refractive index measured below the gap by 3% on average."}, "notes": ["The onsets share the error of HSE06's gap. In our tests on nine magnetic oxides of copper, HSE06's gap was always wider than the measured one, by 1.4 eV on average.", "Coordinates of k are in the reciprocal axes of the conventional cell.", "The remaining notes are on the crystal's structure and ground state.", "r²SCAN binds monovalent Cu in oxides too weakly against divalent Cu and the metal, by about 0.1 eV for each Cu atom in our test against measurement. So it makes Cu₂O unstable against CuO and Cu, though the real one is stable. r²SCAN binds monovalent Cu in halides too weakly against divalent Cu and the metal, by 0.3 to 0.5 eV for each Cu atom in our tests against measurement. So it makes the real CuCl, CuBr and CuI unstable, and halides with less Cu too stable.", "Without a U, the gap in r²SCAN+rVV10 of a compound with moments on an open d shell can be several times too narrow.", "r²SCAN+rVV10 can choose the wrong magnetic order, or give one to a crystal that really has none."], "caution": "Some of these results are doubtful; see the notes after them.", "structure": {"cell": {"a": 7.768, "b": 8.13, "c": 12.315, "alpha": 104.65, "beta": 92.53, "gamma": 117.33}, "sites": [["N", "2i", 0.0428, 0.8207, 0.0669], ["N", "2i", 0.2966, 0.8317, 0.9647], ["N", "2i", 0.3645, 0.8883, 0.7961], ["H", "2i", 0.0727, 0.1313, 0.3835], ["H", "2i", 0.1405, 0.4203, 0.7448], ["H", "2i", 0.1359, 0.4967, 0.2168], ["H", "2i", 0.1571, 0.6171, 0.4114], ["H", "2i", 0.1868, 0.2156, 0.8477], ["H", "2i", 0.1917, 0.9185, 0.3849], ["H", "2i", 0.2411, 0.377, 0.3935], ["H", "2i", 0.2368, 0.6021, 0.6048], ["H", "2i", 0.3128, 0.1987, 0.3477], ["H", "2i", 0.336, 0.6203, 0.0772], ["H", "2i", 0.4019, 0.2052, 0.7464], ["H", "2i", 0.4006, 0.7861, 0.9543], ["H", "2i", 0.4499, 0.8238, 0.8029], ["Cu", "1a", 0, 0, 0], ["C", "2i", 0.0434, 0.3674, 0.8029], ["C", "2i", 0.0709, 0.2528, 0.8596], ["C", "2i", 0.1086, 0.5891, 0.1766], ["C", "2i", 0.1839, 0.7725, 0.0446], ["C", "2i", 0.2093, 0.7454, 0.4849], ["C", "2i", 0.2226, 0.6586, 0.0994], ["C", "2i", 0.2287, 0.916, 0.4698], ["C", "2i", 0.2275, 0.2431, 0.4043], ["C", "2i", 0.2499, 0.8847, 0.8759], ["C", "2i", 0.2536, 0.7359, 0.5927], ["C", "2i", 0.2961, 0.0824, 0.5639], ["C", "2i", 0.3197, 0.9019, 0.6865], ["C", "2i", 0.344, 0.0753, 0.6731], ["O", "2i", 0.1141, 0.925, 0.8674], ["S", "2i", 0.3294, 0.3051, 0.5521], ["Br", "2i", 0.3923, 0.3181, 0.1194]], "relaxed_in": "r²SCAN+rVV10", "starting_structure": "a measured one from the Crystallography Open Database"}, "values": {"refractive_index_at_long_wavelengths": 1.81, "electronic_permittivity": 3.28, "refractive_index_at_589_nm": 1.86, "refractive_index_at_589_nm_by_polarisation": {"at 52° from a": 1.69, "at 42° from a": 1.85, "at 37° from b": 2.01}, "birefringence_at_long_wavelengths": 0.284, "birefringence_at_589_nm": 0.314, "abbe_number": null, "onset_of_direct_absorption_at_1_per_μm_eV": 3.59, "onset_above_band_gap_eV": 1.0, "onset_of_direct_absorption_at_10_per_μm_eV": 4.91, "direct_absorption_at_589_nm_per_μm": 0, "efficiency_of_an_ideal_solar_cell_0.5_μm_thick_by_direct_absorption_percent": 2.3}, "ground_state": {"method": "r²SCAN+rVV10", "program": "dft", "energy_above_hull_meV_per_atom": 194, "magnetic_order": "ferromagnetic", "kind_of_order_is_decided_in_this_method": false}, "notes_on_the_results": {"notes": ["Every transition is moved up by 1.53 eV, which makes the least direct gap 2.61 eV, as in HSE06. The band gap in HSE06 is 2.59 eV, and without a phonon or the flip of a spin nothing is absorbed between the two.", "The transition across r²SCAN+rVV10's least direct gap, at the zone-boundary point k = (0.5, 0, −0.5), is weak: its Kane energy 2|p|²/m is 0.01 eV, as a mean over polarisations. The first transition at that point whose mean Kane energy is 1 eV or more lies 2.62 eV higher.", "Direct absorption that is under 1 per μm, but can still matter in a thick piece, begins at the least direct gap of 2.61 eV.", "Some polarisation reaches 1 per μm at 2.62 eV, and each has done so by 3.76 eV. But they don't all reach it at once until 4.85 eV.", "Up to 10 eV, the mean ε₂, smoothed by 0.1 eV, has peaks of 0.15 at 3.9 eV, 4.1 at 5.7 eV and 2.4 at 7.5 eV.", "The mean index rises by 0.0409 from 656 to 486 nm, for an Abbe number of 20.9, which doesn't count, since the crystal absorbs at or near those wavelengths.", "Sunlight (AM1.5G) offers 5.1 mA/cm² above the band gap of 2.59 eV, of which a film 500 nm thick on a mirror, with no reflection at its front, absorbs 1.1. With only the radiative loss of a perfect absorber with that gap, a film's efficiency would be 2.3%. That is as uncertain as the absorption near the edge.", "The shift exceeds the gap that it corrects, so the strength of the absorption near the edge is uncertain. Where that absorption is strong, the index is uncertain too, even at long wavelengths. In a magnet one shift for all transitions is crude, and those within an ion's own shell, which colour many such crystals, are missing. Local fields, which are strong in a molecule or a molecular ion, would lower the index most along its bonds, and can halve the birefringence, though they hardly changed a carbonate's.", "The remaining notes are on the crystal's structure and ground state.", "The magnetic order is undecided, since the lowest states are too close to rank with confidence. The spins lie 7.8 Å or more apart and hardly couple, so they would be paramagnetic at all but the lowest temperatures."]}, "run_times": {"this_property": ["HSE06 single point with band energies (65 atoms, 18 k-points, bands at 6 k-points, spin-polarised): 83 s on 32 vCPUs (Intel Xeon).", "r²SCAN+rVV10 single point with independent-particle optics (65 atoms, 80 k-points, 267 bands, k·p interpolation between the k-points, spin-polarised): 2.0 min on 16 vCPUs (AMD EPYC).", "r²SCAN+rVV10 single point with independent-particle optics (65 atoms, 80 k-points, 1 k-point for the optics, 78 empty bands, spin-polarised): 4.3 min on 16 vCPUs (Intel Xeon).", "Together these used 2.4 vCPU-hours."]}}